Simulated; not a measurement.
{"film": "amorphous In–Ga–Zn oxide (In:Ga:Zn = 2:1:3)", "defect": "an oxygen vacancy", "method": "Plane-wave PAW DFT in VASP 6.6.1, with the potentials In_d, Ga_d_GW, Zn, O and H, at 450 eV, in a periodic amorphous cell of about 72 metal atoms, made self-consistent at the one k-point (¼, ¼, ¼). Each run begins with a rough one in PBEsol, which in a charged cell gives a BRMIX warning, as it starts from neutral atoms. Every run is a single point at a structure that r²SCAN relaxed in our DFT code, in a cell that a learned potential had quenched. A defect's structure is a minimum from a search about one site. It needn't be the lowest there, nor its charge the stable one. The cell has one defect for about 100 O, and a uniform background cancels any charge. Its O are matched to the perfect film's by the least movement, which also names any vacant site, and a distance from the defect is from the nearest of that site and its H. r²SCAN and LAK are meta-GGAs, and HSE06 is a screened hybrid. A quadrupole coupling, as NMR sees it, is C_Q = eQV_zz/h, where V_zz is the largest principal value in size of the electric field gradient at the nucleus, with the atoms at rest and no spin. η is that tensor's asymmetry, from 0 to 1, and near 1 the sign of C_Q means little. Q is 2.85783 for ²H, −25.58 for ¹⁷O, 772 for ¹¹⁵In, 107 for ⁷¹Ga and 122 for ⁶⁷Zn, in mb (Pyykkö, Mol. Phys. 116, 1328, 2018), the last good to 8%. The cores are frozen, so their polarisation is left out. The atoms described are any H, any hydroxyl's O, the nearest metal to any H on metal and, where electrons are trapped, the nearby metal or pair of metals whose spheres gain most s electrons in r²SCAN. Beside an H, those must also match the metals that hold the electrons in our DFT code. If that leaves no O or no metal, the most changed one is added, which is that within 4 Å whose 1s level the defect moves most, up or down. In, Ga and Zn count as bonded to O within 2.65, 2.35 and 2.5 Å, and to H within 2.45, 2.2 and 2.25, and H to O within 1.3.", "film's_making": "The film is modelled by 7 cubic, periodic and stoichiometric cells of 162 atoms, with no surface and no hydrogen of their own. A learned potential cooled each from a melt, at 10 K/ps from 1,900 to 700 K, at no pressure. 3 more of this film's cells were dropped for beginning to crystallise. r²SCAN relaxed the cells to zero pressure, though a cube keeps a shear stress of about 1 GPa, and aged them: it put a vacancy (neutral, and +2) or a proton at each O, or a hydride beside each metal atom, relaxed, undid that and relaxed again, and kept any form that was over 0.04 eV lower with no O–O or metal–metal bond. A wider search can still find lower ones. A sputtered or ALD film isn't made so, and its structure may differ.", "known_errors": "Against PySCF's r²SCAN with all electrons in 11 small molecules, the gradients at In, Ga and Zn were on average 10 to 12% too small with the usual potentials, and 2 to 4% with semicore ones, which free the next s and p shells. With either they were about 4% too small at O, and 3% too large at H. In four cells of amorphous InGaZnO₄, semicore potentials raised In's by 10%, Ga's by 9% and Zn's by 4%. No value here is corrected for that. In five defects' cells with the usual potentials, a cutoff of 600 eV or four k-points moved an element's in r²SCAN by under 1% on average. No larger cell was tried, and no second code has repeated a film.", "lab_check": "Against seven measured couplings of Zn, Ga and O in crystalline oxides and hydroxides, r²SCAN's median miss was 20%, which misses our bar of 15%, LAK's 20% and HSE06's 18%. r²SCAN's were 20 to 26% too small at three Ga, 43% at the one Zn, and up to 17% too large at three O. With semicore potentials, which we tried afterwards, its median miss was 18%. We found none at In or H, or in a film.", "series": "Quadrupole couplings: oxygen vacancies in amorphous In–Ga–Zn oxide (In:Ga:Zn = 2:1:3)", "cell": {"name": "cell 7, site 161", "atoms_with_no_defect": "In24 Ga12 Zn36 O90", "side_Å": 12.76, "film's_density_g/cm³": 6.06}, "charge": "+2", "metals_about_the_vacant_site_in_the_perfect_film": "In2Zn2", "atoms_within_4_Å_of_the_defect_or_described_below,_by_their_numbers_in_this_cell,_xyz_in_Å": "the vacant site: 0.00 0.00 0.00; In 11: 0.64 0.40 -2.22; In 9: -0.48 2.47 0.45; O 93: -0.36 1.47 2.21; Zn 56: 0.79 -1.80 1.88; O 150: -2.15 1.56 -0.60; O 121: 1.27 -1.57 -1.93; O 117: 2.24 -0.50 1.74; O 96: 0.22 2.47 -1.65; O 120: -2.44 -0.59 1.67; Zn 63: -3.00 -0.24 -0.20; O 138: 2.58 1.26 -1.03; O 94: -1.24 -0.39 -2.80; Zn 61: 2.57 1.35 1.06; O 100: 0.75 -3.27 0.65; O 75: -2.58 -2.23 -0.58; Ga 24: -2.08 0.95 2.66; O 133: 1.54 3.07 0.89; Zn 44: -1.82 -2.19 -2.39; Zn 57: 2.15 -2.92 -0.81; Zn 60: -1.23 -3.56 0.24", "nuclei": [{"nucleus": "¹⁷O of atom 96", "is": "the most changed O within 4 Å", "neighbours_(and_how_many_O_each_metal_has)": "In at 2.16 Å (6 O), In at 2.17 Å (6 O), In at 2.19 Å (5 O), In at 2.20 Å (5 O)", "from_the_defect_Å": 2.98, "in_the_perfect_film": "In at 2.12 Å (6 O), In at 2.13 Å (6 O), In at 2.21 Å (6 O), In at 2.26 Å (6 O)", "moved_from_there_Å": 0.1, "in_the_perfect_film_in_r²SCAN": {"C_Q_MHz": 2.01, "η": 0.44}, "C_Q_MHz": {"r²SCAN": 1.83, "LAK": -1.75, "HSE06": 1.94}, "η": {"r²SCAN": 0.96, "LAK": 0.92, "HSE06": 0.87}}, {"nucleus": "¹¹⁵In of atom 11", "is": "the most changed metal within 4 Å", "neighbours": "O at 2.06, 2.09, 2.12, 2.19 and 2.44 Å; nearest metal Ga at 3.40 Å", "from_the_defect_Å": 2.34, "in_the_perfect_film": "O at 2.09, 2.12, 2.17, 2.23, 2.26 and 2.35 Å; nearest metal In at 3.21 Å", "moved_from_there_Å": 0.24, "in_the_perfect_film_in_r²SCAN": {"C_Q_MHz": 170, "η": 0.37}, "C_Q_MHz": {"r²SCAN": -143, "LAK": -140, "HSE06": -152}, "η": {"r²SCAN": 0.97, "LAK": 0.98, "HSE06": 0.96}}], "other_atoms_within_4_Å": {"columns": "the atom (and its neighbours), its distance from the defect in Å, C_Q in MHz in the perfect film in r²SCAN, the same here in r²SCAN, LAK and HSE06, and η here in r²SCAN", "rows": ["In 9 (5 O, was 6 O) 2.56 -158 -241 -238 -256 0.85", "O 93 (In2Ga) 2.68 3.95 3.32 3.02 3.51 0.03", "Zn 56 (3 O, was 4 O) 2.72 -17.6 50.0 51.1 50.7 0.25", "O 150 (In3Zn) 2.72 -1.86 2.29 2.20 2.38 0.38", "O 121 (InGaZn) 2.80 4.83 5.39 5.00 5.64 0.61", "O 117 (InGaZn2) 2.88 2.72 -2.64 -2.46 -2.69 0.68", "O 120 (Ga2Zn) 3.01 5.49 4.84 4.39 5.08 0.74", "Zn 63 (4 O, was 5 O) 3.02 -16.1 -16.1 -16.4 -16.7 0.41", "O 138 (In2GaZn) 3.05 -2.85 -2.99 -2.90 -3.05 0.65", "O 94 (InZn2, was InZn3) 3.09 3.74 5.13 4.84 5.31 0.72", "Zn 61 (4 O) 3.09 18.8 16.6 17.0 16.9 0.57", "O 100 (Zn4) 3.42 -2.52 -2.29 -2.32 -2.30 0.52", "O 75 (Zn4) 3.45 2.05 2.32 2.34 2.32 0.51", "Ga 24 (4 O) 3.51 -6.4 -7.0 -7.0 -7.5 0.69", "O 133 (In4Zn, was In3Zn) 3.55 2.13 1.74 1.60 1.87 0.59", "Zn 44 (4 O) 3.72 24.2 28.4 28.9 28.8 0.11", "Zn 57 (4 O) 3.72 -25.5 -23.5 -23.7 -24.5 0.34", "Zn 60 (4 O) 3.77 13.7 -14.8 -15.0 -15.2 0.44"]}, "run_times": ["r²SCAN ground state, with core levels and field gradients, in VASP, 2 runs (161 to 162 atoms): 465 to 601 s each on 16 vCPUs (AMD EPYC, Intel Xeon).", "LAK ground state, with core levels and field gradients, in VASP (161 atoms): 514 s on 16 vCPUs (AMD EPYC).", "HSE06 ground state, with core levels and field gradients, in VASP (161 atoms): 2,752 s on 16 vCPUs (AMD EPYC)."]}